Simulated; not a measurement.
{"formula": "V12MoGe3", "space_group": "Pmmm", "property": "orbital make-up of the electronic states", "method": {"name": "r²SCAN, with Löwdin's projections of the states", "program": "our DFT code", "known_error": "In our tests on 61 crystals, our DFT code and VASP agreed within 0.05 eV on a centre and 1 point on a share nine times in ten, but another choice of orbitals often changes a share by 10 to 60% of itself, and typically moves a centre by 0.1 eV, or by 0.3 for an early metal's d and 0.7 for a metal's p."}, "notes": ["Our DFT code projects the states on free atoms' orbitals, made orthogonal by Löwdin's method, and our own script averages over energy, so counts and shares are approximate.", "A shell's centre is the mean energy of the middle 80% of its filled states, over all its element's atoms, and its marks are the means around their 10% and 90% points. Its count includes its share of the bonds, so a formally empty shell has one too.", "Energies are from the Fermi level, and states are counted down to −17 eV. A shell may have gaps between its marks, so its centre is a mean and needn't be a level. Weight in a distant band can pull a mark far out, and the centre too.", "Densities of states are of both spins, and are converged to about 5%, except beside narrow peaks and in dips. Those at the Fermi level are averaged over about 0.1 eV, so beside a steep edge they take in its tail.", "The rest of the states lies in shells that aren't named, such as most elements' outer s, or in no orbital, as between the atoms. Most metals' empty p shells aren't projected on, so their neighbours' counts and shares take in part of that weight."], "structure": {"cell": {"a": 4.737, "b": 4.777, "c": 9.501}, "sites": [["V", "2i", 0.2523, 0, 0], ["V", "2j", 0.2549, 0, 0.5], ["V", "2r", 0, 0.5, 0.1235], ["V", "2r", 0, 0.5, 0.3732], ["V", "4v", 0.5, 0.2538, 0.2516], ["Mo", "1f", 0.5, 0.5, 0], ["Ge", "1h", 0.5, 0.5, 0.5], ["Ge", "2q", 0, 0, 0.2517]], "relaxed_in": "r²SCAN", "starting_structure": "a calculated one from the Alexandria database"}, "values": {"filled_shells": {"V 3d": {"electrons_per_atom": 4.0, "centre_eV": -1.56, "lower_mark_eV": -3.7, "upper_mark_eV": -0.3}, "Mo 4d": {"electrons_per_atom": 5.4, "centre_eV": -2.4, "lower_mark_eV": -3.8, "upper_mark_eV": -0.8}, "Ge 4s": {"electrons_per_atom": 1.3, "centre_eV": -9.67, "lower_mark_eV": -10.3, "upper_mark_eV": -6.9}, "Ge 4p": {"electrons_per_atom": 3.3, "centre_eV": -3.68, "lower_mark_eV": -5.3, "upper_mark_eV": -1.6}}, "states_at_the_fermi_level_per_eV_per_atom": 0.95, "mean_states_per_eV_per_atom_in_ranges_from_the_fermi_level": {"−1.5 to 0 eV": 1.24, "−0.3 to 0 eV": 1.17, "0 to 0.3 eV": 0.74, "0 to 1.5 eV": 0.73}, "shares_at_the_fermi_level_percent": {"V 3d": 87, "Ge 4p": 2, "Mo 4d": 2, "the rest": 9}, "states_at_the_fermi_level_per_eV_per_atom_of_its_element": {"V 3d": 1.11, "Mo 4d": 0.25, "Ge 4s": 0.016, "Ge 4p": 0.11}}, "ground_state": {"method": "r²SCAN", "program": "our DFT code", "energy_above_hull_meV_per_atom": 16, "magnetic_order": "none"}, "notes_on_the_results": {"notes": ["Within 1.5 eV of the Fermi level the density of states, per eV and atom and averaged over about 0.1 eV, is highest (1.32) at −1.00 eV. It stays above half of that from −2.12 to +0.38 eV, which reaches beyond those 1.5 eV. Within 1.5 eV of the Fermi level it is lowest (0.63) at +0.70 eV."]}, "run_times": {"this_property": ["Our DFT code, r²SCAN single point with density of states (16 atoms, 256 k-points, 1,372-point k-mesh for the density of states): 49 s on 16 vCPUs (AMD EPYC)."]}}